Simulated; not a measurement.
{"subject": "wurtzite CdS with Cl on 1.39% of the S sites (2.8×10²⁰ cm⁻³)", "series": ["Dopants on 1.39% of the S sites of wurtzite CdS (2.8×10²⁰ cm⁻³)", "Cl on S in wurtzite CdS"], "host": {"name": "wurtzite CdS", "space_group": "P6_3mc", "conventional_vectors_ang": {"a": [2.072, 3.588, 0.0], "b": [2.072, -3.588, 0.0], "c": [0.0, 0.0, -6.736]}, "about": "Its lattice was relaxed beforehand in our DFT code, with r²SCAN+rVV10.", "conduction_edge_at": "Γ", "valence_edge_at": "Γ"}, "cell": {"about": "One neutral dopant in a periodic cell with the undoped lattice, so the dopants form an ordered array, all of them substitutional, with no pairs, clusters or compensating defects. It doesn't show whether so much can be dissolved, or how much of it would be active in a real sample. In particular, one neutral dopant can't form a negative DX centre by taking another's electron.", "formula": "Cd72S71Cl", "nearest_dopants_apart_ang": 14.4, "vectors_ang": [[0.0, 14.354, 0.0], [-12.431, 7.177, 0.0], [0.0, 0.0, 20.208]]}, "structure": {"method": "r²SCAN in VASP 6.6.1 (our patched build), on a k-mesh of 3×3×3, through Γ, with our own optimiser. PBEsol first relaxed 6 starts with no symmetry in a cell of 72 atoms: the dopant on its site, with its neighbours moved out or in, with a bond broken in either of two ways, and shaken. r²SCAN then relaxed the lowest few there, each with the symmetry that it nearly had, and the best once more with no symmetry and a bond stretched. The lowest, and up to three others that might be lower at this concentration, were then relaxed in this cell. A form with less symmetry is taken only if it's lower by about 0.03 eV. In r²SCAN, a dopant whose valence differs from the replaced atom's began with a moment, and unless one is given lost it, or was lower without it. A hybrid's own relaxation, which wasn't run, might trap a carrier that this leaves free.", "site": "S site, beside 4 Cd", "point_group": "3m", "keeps_the_site's_symmetry": true, "dopant's_move_ang": 0.0, "bonds_ang": ["Cd 2.752", "Cd 2.752", "Cd 2.752", "Cd 2.777"], "the_replaced_atom's_bonds_ang": ["Cd 2.532", "Cd 2.532", "Cd 2.532", "Cd 2.538"], "atoms_near_the_dopant_ang": ["Cl 0.000 0.000 0.000", "Cd 0.000 2.602 0.898", "Cd -2.253 -1.301 0.898", "Cd 2.253 -1.301 0.898", "Cd 0.000 0.000 -2.777", "S 0.000 2.418 -3.351", "S -2.094 -1.209 -3.351", "S 2.094 -1.209 -3.351", "S 0.000 2.387 3.382", "S -2.067 -1.194 3.382", "S 2.067 -1.193 3.382", "S -2.098 3.579 -0.015", "S 4.149 0.028 -0.015", "S 2.098 3.579 -0.015", "S -2.051 -3.607 -0.015", "S -4.149 0.028 -0.015", "S 2.051 -3.607 -0.015"]}, "lattice_strain": {"method": "r²SCAN in VASP 6.6.1 (our patched build): the doped cell's stress, less the undoped cell's and corrected for the plane waves' cutoff and the forces left on its atoms, over the host's stiffness. This is the strain that would free the cell, to first order, averaged over the dopant's orientations. It includes the free carriers' own effect. The bands below are at the undoped lattice, and the gap's further change is the undoped host's under this strain, in r²SCAN.", "known_error": "Against measured lattices, for 17 dopants in Si, Ge, diamond, GaAs, GaSb and two oxides, the median error in the strain over the dopants' density was 0.25 Å³, or 9%, with every sign right, which passed our check. In those oxides, Nb's in SrTiO₃ was 1% too large, and Sn's in In₂O₃ 37% too small. It has no layered host.", "mean_linear_strain_percent": 0.138, "by_axis_percent": {"across c": 0.113, "along c": 0.188}, "linear_strain_over_the_dopants'_density_ang3": 4.97, "gap's_further_change_eV": -0.012}, "bands": {"method": "Each method is a self-consistent run in VASP 6.6.1 (our patched build) on the structure above, with a Gaussian smearing of 0.08 eV and no spin–orbit coupling. Our own script unfolds its orbitals by projecting them on the host's Bloch states. A doped cell's band edge is where most of the weight of the host's edge state has gone, so the dopant's own states may lie in the gap beyond it. Where the dopant splits degenerate states, an edge or valley is the mean of those that fold onto one k-point of the cell. Changes are from the same cell with no dopant, and an edge's own shift is against the mean potential at the cores of the host's atoms beyond the dopant's neighbours. A share on an atom is that of the weight within all the atoms' spheres. Carriers count as free where over half of their orbital (or 35%, if that gives a whole number of them) lies on the host's few states nearest the edge, or nearly all on its nearest dozen, and the edge itself holds some. Two filled orbitals that share one such state evenly count as one. The plane waves reach 330 eV, with the PAW files Cd_GW, Cl_GW and S_GW. The undoped host's Fermi surface for that many carriers comes from fine k-meshes of its primitive cell, in the same method, at 0 K, and gives the rigid bands' values. The unfolded band's shift and slope at one pair of k-points then give the values with the dopant, and those with the same carriers in a uniform background in its place. Those points lie away from the array's Bragg planes, on HSE06's surface for the nearest of 0.5, 1, 2 or 3 carriers in the cell. An ordered array also slows an orbital just by mixing in the host's states that it folds nearby, as a random alloy wouldn't. So the slope is divided by that which the same mixture of up to 14 of the nearest would have in the rigid bands. The Fermi level and the edges keep the array's repulsion between those states, except among nearly level ones, whose mean is taken. The optical mass is ne²/ε₀ωp², with ωp unscreened, so a measured plasma edge lies lower by about √ε∞. It has no enhancement by phonons. None of these functionals has the carriers' dynamical screening, which narrows a real doped crystal's gap, and only the hybrid has part of their exchange. The absorption edge is the lowest vertical transition that the carriers don't block, whether or not it's allowed, with no excitons or band tails. The band that holds no carriers is taken to shift as its edge does. The array folds host states near the conduction edge onto each other, and the dopant's self-consistent potential mixes them. The scattering potential is the root-mean-square matrix element between those that first become nearly level, about 0.46 eV from the edge and 0.31 Å⁻¹ apart, times the cell's volume. Where a second band is nearly level at the same wavevector, the mean includes the element with it too, which may be zero by symmetry. In the Born approximation the rate of scattering between them goes as its square. It isn't a mobility, and says nothing of scattering between other states. It's left out where the dopant mixes them strongly with further levels.", "known_error": "The masses missed our check against measured plasma energies: for 10 pairs of host and dopant, HSE06's median error was 32%, and the meta-GGAs' 19 to 34%. In HSE06, Mo in In₂O₃ got no mass, and counts as a miss. P in Ge was within 1%, Sn in In₂O₃ about 10% too light, C in GaAs 45% too heavy, and Nb in SrTiO₃ 65% too light. Two labs' masses for Al in ZnO themselves differ by a factor of 1.8. The rise of the absorption edge, or of the Fermi level over the valence edge, missed our check: for 10 donors in oxides and GaN, HSE06's was always above the measured one, by a median of 0.24 eV, or 82%, and the meta-GGAs' by 0.23 to 0.29 eV. It had the right order in 39 of the 41 pairs of one lab's samples that differ by over 0.05 eV. The gap's narrowing by carriers missed our check: for Si in β-Ga₂O₃ and Zn in GaAs, HSE06 gave only about 12% of that inferred from measurements, and the meta-GGAs about 5%. In our tests on F in ZnO and Al in Si, a cutoff of 620 eV with finer grids moved the meta-GGAs' change of gap, Fermi level and mass by at most 1%. For Al in 54 atoms of Si, a finer k-mesh moved HSE06's by 3%, 1% and under 1%. The array's shape matters. For 147 dopants in two shapes of cell, scaled to one concentration, r²SCAN's change of gap differed by a median of 0.012 eV (28% of it), and for one in ten by over 0.04 eV, or more than its own size. Between two shapes of cell, for 120 donors and acceptors in r²SCAN, the dopant's effect on the Fermi level differed by a median of 0.006 eV (2% of its depth), and for one in ten by over 0.04 eV (9%). Its effect on the mass differed by under 4% of the mass for nine in ten.", "r²SCAN, a meta-GGA": {"k_mesh": "3×3×3, through Γ", "spin": "It was run without spin.", "outcome": "Each dopant gives 1 free electron to the host's conduction band, or 2.8×10²⁰ cm⁻³.", "undoped_gap_eV": 1.659, "gap_change_eV": -0.015, "conduction_edge": {"shift_eV": -0.036, "weight_kept_percent": 99, "on_the_dopant_percent": 0.5}, "valence_edge": {"shift_eV": -0.021, "weight_kept_percent": 98, "on_the_dopant_percent": 0.1, "split_between": [{"shift_eV": -0.255, "weight_percent": 8}, {"shift_eV": 0.0, "weight_percent": 90}]}, "free_electrons": {"with_the_dopant": {"fermi_level_above_the_conduction_edge_eV": 0.672, "fermi_level_above_the_valence_edge_eV": 2.315, "absorption_edge's_rise_eV": 0.745, "optical_mass_in_electron_masses": 0.306, "unscreened_plasma_energy_eV": 1.12}, "undoped_in_a_uniform_background": {"gap_change_eV": -0.008, "fermi_level_above_the_conduction_edge_eV": 0.68, "absorption_edge's_rise_eV": 0.76, "optical_mass_in_electron_masses": 0.304, "unscreened_plasma_energy_eV": 1.12}, "undoped_with_rigid_bands": {"fermi_level_above_the_conduction_edge_eV": 0.679, "absorption_edge's_rise_eV": 0.767, "optical_mass_in_electron_masses": 0.304, "optical_mass_by_axis": {"across c": 0.314, "along c": 0.286}, "unscreened_plasma_energy_eV": 1.12, "states_at_the_fermi_level_per_eV_cm3": 8.2e+20}, "rigid_bands'_change_with_spin_orbit_coupling": {"fermi_level's_depth_eV": -0.001, "optical_mass_percent": 0}}, "band_at_the_fermi_surface": {"slope_over_the_undoped_band's": 0.99, "with_only_the_seven_nearest_put_down_to_the_array": 0.99, "with_the_array's_own_slowing": 0.99, "weight_kept_percent": 98, "on_the_dopant_percent": 0.7, "mostly_in_its_shell": "s", "on_the_replaced_atom_when_undoped_percent": 0.7}, "scattering_potential_for_electrons_eV_ang3": 140.0}, "TASK, a meta-GGA made for band gaps": {"k_mesh": "3×3×3, through Γ", "spin": "It was run without spin.", "outcome": "Each dopant gives 1 free electron to the host's conduction band, or 2.8×10²⁰ cm⁻³.", "undoped_gap_eV": 2.785, "gap_change_eV": -0.031, "conduction_edge": {"shift_eV": -0.051, "weight_kept_percent": 99, "on_the_dopant_percent": 0.5}, "valence_edge": {"shift_eV": -0.019, "weight_kept_percent": 98, "on_the_dopant_percent": 0.1, "split_between": [{"shift_eV": -0.26, "weight_percent": 8}, {"shift_eV": 0.003, "weight_percent": 89}]}, "free_electrons": {"with_the_dopant": {"fermi_level_above_the_conduction_edge_eV": 0.566, "fermi_level_above_the_valence_edge_eV": 3.32, "absorption_edge's_rise_eV": 0.623, "optical_mass_in_electron_masses": 0.333, "unscreened_plasma_energy_eV": 1.07}, "undoped_in_a_uniform_background": {"gap_change_eV": -0.025, "fermi_level_above_the_conduction_edge_eV": 0.574, "absorption_edge's_rise_eV": 0.638, "optical_mass_in_electron_masses": 0.33, "unscreened_plasma_energy_eV": 1.08}, "undoped_with_rigid_bands": {"fermi_level_above_the_conduction_edge_eV": 0.571, "absorption_edge's_rise_eV": 0.66, "optical_mass_in_electron_masses": 0.331, "optical_mass_by_axis": {"across c": 0.345, "along c": 0.305}, "unscreened_plasma_energy_eV": 1.07, "states_at_the_fermi_level_per_eV_cm3": 8.9e+20}}, "band_at_the_fermi_surface": {"slope_over_the_undoped_band's": 0.99, "with_only_the_seven_nearest_put_down_to_the_array": 0.99, "with_the_array's_own_slowing": 0.99, "weight_kept_percent": 98, "on_the_dopant_percent": 0.6, "mostly_in_its_shell": "s", "on_the_replaced_atom_when_undoped_percent": 0.6}, "scattering_potential_for_electrons_eV_ang3": 180.0}, "LAK, a meta-GGA made for gaps and bonding": {"k_mesh": "3×3×3, through Γ", "spin": "It was run without spin.", "outcome": "Each dopant gives 1 free electron to the host's conduction band, or 2.8×10²⁰ cm⁻³.", "undoped_gap_eV": 2.002, "gap_change_eV": -0.017, "conduction_edge": {"shift_eV": -0.038, "weight_kept_percent": 99, "on_the_dopant_percent": 0.6}, "valence_edge": {"shift_eV": -0.021, "weight_kept_percent": 98, "on_the_dopant_percent": 0.1, "split_between": [{"shift_eV": -0.249, "weight_percent": 9}, {"shift_eV": 0.001, "weight_percent": 89}]}, "free_electrons": {"with_the_dopant": {"fermi_level_above_the_conduction_edge_eV": 0.617, "fermi_level_above_the_valence_edge_eV": 2.602, "absorption_edge's_rise_eV": 0.686, "optical_mass_in_electron_masses": 0.319, "unscreened_plasma_energy_eV": 1.09}, "undoped_in_a_uniform_background": {"gap_change_eV": 0.0, "fermi_level_above_the_conduction_edge_eV": 0.625, "absorption_edge's_rise_eV": 0.711, "optical_mass_in_electron_masses": 0.316, "unscreened_plasma_energy_eV": 1.1}, "undoped_with_rigid_bands": {"fermi_level_above_the_conduction_edge_eV": 0.625, "absorption_edge's_rise_eV": 0.711, "optical_mass_in_electron_masses": 0.316, "optical_mass_by_axis": {"across c": 0.325, "along c": 0.299}, "unscreened_plasma_energy_eV": 1.1, "states_at_the_fermi_level_per_eV_cm3": 8.5e+20}}, "band_at_the_fermi_surface": {"slope_over_the_undoped_band's": 0.99, "with_only_the_seven_nearest_put_down_to_the_array": 0.99, "with_the_array's_own_slowing": 0.98, "weight_kept_percent": 98, "on_the_dopant_percent": 0.8, "mostly_in_its_shell": "s", "on_the_replaced_atom_when_undoped_percent": 0.7}, "scattering_potential_for_electrons_eV_ang3": 170.0}, "no_result": {"HSE06": "It wasn't run in this cell."}, "agreement": "The methods agree on the number of free carriers. At the undoped lattice the gap narrows in r²SCAN, TASK and LAK. Against the rigid bands', the optical mass changes by no more than 8% in r²SCAN, TASK and LAK."}, "run_times": ["PBEsol relaxation of a doped cell in VASP, 6 runs (72 atoms): 498 to 1,216 s each on 8 vCPUs (AMD EPYC, Intel Xeon).", "r²SCAN relaxation of a doped cell in VASP, 3 runs (72 to 144 atoms): 968 to 4,189 s each on 32 vCPUs (AMD EPYC, Intel Xeon).", "r²SCAN bands of the doped cell in VASP (144 atoms): 5,140 s on 32 vCPUs (AMD EPYC).", "r²SCAN bands of the undoped cell in VASP (144 atoms): 1,993 s on 32 vCPUs (AMD EPYC).", "r²SCAN bands of the undoped cell with carriers in a uniform background in VASP (144 atoms): 2,846 s on 32 vCPUs (AMD EPYC).", "TASK bands of the doped cell in VASP (144 atoms): 3,664 s on 32 vCPUs (AMD EPYC).", "TASK bands of the undoped cell in VASP (144 atoms): 6,818 s on 32 vCPUs (Intel Xeon).", "TASK bands of the undoped cell with carriers in a uniform background in VASP (144 atoms): 1,752 s on 32 vCPUs (AMD EPYC).", "LAK bands of the doped cell in VASP (144 atoms): 2,730 s on 32 vCPUs (AMD EPYC).", "LAK bands of the undoped cell in VASP (144 atoms): 3,394 s on 32 vCPUs (AMD EPYC).", "LAK bands of the undoped cell with carriers in a uniform background in VASP (144 atoms): 3,995 s on 32 vCPUs (AMD EPYC).", "r²SCAN stress of the doped cell in VASP (144 atoms): 7,478 s on 32 vCPUs (AMD EPYC).", "r²SCAN stress of the undoped cell in VASP (144 atoms): 5,364 s on 32 vCPUs (AMD EPYC)."]}